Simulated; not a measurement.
{"formula": "ZrNb2", "space_group": "I4/mmm", "property": "Bader charges", "method": {"name": "r²SCAN, with Bader's analysis of the density", "program": "our DFT code", "known_error": "In our tests on over 100 crystals, our DFT code's and VASP's mean charges of an element differed by 0.01 e in the median, and by about 0.3 e at most, in perchlorates, where our DFT code's match a calculation with all the electrons."}, "notes": ["A Bader charge is not an oxidation state: in a salt it's usually smaller, and in an alloy it also counts how the atoms share the space.", "Our own script averages the atoms' charges, and gives any maximum of the density on a bond between two like atoms of a non-metal or metalloid to those atoms.", "Electrons between the atoms, as in an electride, count as an atom's unless the density has a maximum there."], "caution": "The crystal's structure or ground state is in some doubt; see the notes after the results.", "values": {"mean_charges_e": {"Zr": 0.82, "Nb": -0.41}, "mean_basin_volumes_Å3": {"Zr": 17.6, "Nb": 20.8}}, "structure": {"cell": {"a": 3.382, "c": 10.35}, "sites": [["Zr", "2a", 0, 0, 0], ["Nb", "4e", 0, 0, 0.3176]], "relaxed_in": "r²SCAN", "starting_structure": "a calculated one, made by putting other elements into a structure from the Materials Project or the Crystallography Open Database and relaxing it with the learned potential PET-OMat"}, "ground_state": {"method": "r²SCAN", "program": "our DFT code", "energy_above_hull_meV_per_atom": 55, "magnetic_order": "none"}, "notes_on_the_results": {"notes": ["The remaining notes are on the crystal's structure and ground state.", "Another structure of this formula, one built by analogy with a form of ZrV₂, in space group P6_3/mmc, lies 29 meV per atom below the crystal."]}, "run_times": {"this_property": ["Our DFT code, r²SCAN single point with Bader charges (3 atoms, 4,000 k-points): 17 s on 4 vCPUs (Intel Xeon)."]}}